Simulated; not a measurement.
{"formula": "Mg2NiGe2", "space_group": "C2/m", "property": "relaxed structure and formation energy", "method": {"name": "r²SCAN", "program": "dft", "known_error": "On alloys and other crystals with few anions or none in our tests, it missed measured formation enthalpies by 0.05 eV per atom and volumes by 1.5% on average. Its competing phases and elements may have used any of our builds. Put on one zero, their energies agreed within 0.13 meV per atom in nine of ten, but about one magnetic run in fifty ended in another state."}, "notes": ["The hull is built from a list of measured and predicted phases of these elements, in the same method. Most of those were relaxed by a learned potential and then loosely by DFT, which in a few left the potential's cell as it was.", "In our tests the cohesive energies of 22 transition metals missed by 0.4 eV per atom on average, and a compound carries its elements' errors in proportion.", "The states at the Fermi level are averaged over about 0.1 eV.", "A label such as Mg1 counts that element's sites, in the structure's order.", "The formation energy is relative to hcp Mg, ferromagnetic fcc Ni and diamond Ge.", "Our list of phases has no other structure of this formula, so none was compared."], "structure": {"cell": {"a": 9.639, "b": 4.082, "c": 9.583, "beta": 117.08}, "sites": [["Mg", "4i", 0.0035, 0, 0.3296], ["Mg", "4i", 0.1874, 0, 0.1096], ["Ni", "4i", 0.2779, 0, 0.6485], ["Ge", "4i", 0.35, 0, 0.4362], ["Ge", "4i", 0.4788, 0, 0.1211]], "relaxed_in": "r²SCAN", "before_relaxation": {"source": "a guess, made by putting other elements into a known structure and scaling its cell", "space_group": "P-1", "cell": {"a": 4.122, "b": 5.149, "c": 9.036, "alpha": 81.13, "beta": 77.02, "gamma": 67.2}, "sites": [["Mg", "2i", 0.0052, 0.3166, 0.1793], ["Mg", "2i", 0.182, 0.7436, 0.3879], ["Ni", "2i", 0.2777, 0.099, 0.8373], ["Ge", "2i", 0.3577, 0.7231, 0.0607], ["Ge", "2i", 0.469, 0.178, 0.3899]]}}, "values": {"formation_energy_eV_per_atom": -0.286, "energy_above_hull_meV_per_atom": 37, "cohesive_energy_eV_per_atom": 3.45, "band_gap_eV": 0.0, "states_at_fermi_level_per_eV_per_atom": 0.3, "unenhanced_sommerfeld_coefficient_mJ_per_K2_per_mol_of_atoms": 0.71, "density_g_per_cm3": 5.0, "volume_Å3_per_atom": 16.79, "magnetic_order": "none", "dimensions_of_bonding": 3, "is_polar": false, "nearest_neighbours_Å": {"Ni–Ge": 2.33, "Mg–Ge": 2.76}, "neighbours": {"Mg1": "7 Ge at 2.79 to 3.01 Å, 4 Ni (1 at 2.81, 2 at 2.87 and 1 at 3.00 Å) and 4 Mg (1 at 3.30, 1 at 3.31 and 2 at 3.47 Å)", "Mg2": "6 Ge (1 at 2.76, 1 at 2.79 and 4 at 2.90 Å), 2 Ni at 2.99 Å and 6 Mg at 3.25 to 3.51 Å", "Ni": "4 Ge (2 at 2.33, 1 at 2.38 and 1 at 2.43 Å) and 6 Mg at 2.81 to 3.00 Å", "Ge1": "3 Ni (2 at 2.33 and 1 at 2.43 Å), 1 Ge at 2.58 Å and 6 Mg at 2.79 to 3.01 Å", "Ge2": "1 Ni at 2.38 Å, 1 Ge at 2.53 Å and 7 Mg (1 at 2.76, 2 at 2.79 and 4 at 2.90 Å)"}, "shortest_distances_of_other_pairs_Å": {"Ni–Ni": 3.34}, "lowest_mixture_of_other_formulas": [{"formula": "MgNiGe", "space_group": "Pnma", "share_of_atoms": 0.6, "formation_energy_eV_per_atom": -0.363, "structure_is_from": "the Materials Project"}, {"formula": "Mg2Ge", "space_group": "Fm-3m", "share_of_atoms": 0.3, "formation_energy_eV_per_atom": -0.351, "structure_is_from": "the Materials Project"}, {"formula": "Ge", "share_of_atoms": 0.1}], "energy_above_that_mixture_meV_per_atom": 37}, "notes_on_the_results": {"notes": ["DFT reaches this structure both by itself and after a learned potential has taken the relaxation's first steps. No distortion of lower symmetry was looked for, except any that an order of spins or orbitals brings, so the crystal may be unstable against one.", "The crystal's relaxation began in space group P-1 with 10 atoms in the primitive cell, and ended within 0.03 Å of the higher symmetry of space group C2/m.", "The relaxed crystal is itself among the listed phases, one from Alexandria.", "No lower state came from starting with parallel or opposed spins."]}, "run_times": {"relaxation_and_ground_state": ["The learned potential PET-OMat, first guess at the structure, which DFT may not use (10 atoms): 8 s on 4 vCPUs (AMD EPYC).", "r²SCAN single point, 2 runs (10 atoms, 60 k-points, spin-polarised): 15 to 16 s each on 4 vCPUs (AMD EPYC).", "r²SCAN single point, 11 runs (light settings): from 5 s (10 atoms, 216 k-points) to 31 s (20 atoms, 112 k-points, spin-polarised) on 16 vCPUs, summing to 2.6 min.", "r²SCAN relaxation, 3 runs (10 atoms): from 10 s (105 k-points, 5 steps) to 41 s (576 k-points, 6 steps) on 16 vCPUs, summing to 73 s.", "r²SCAN single point with band energies (10 atoms, 288 k-points, bands at 676 k-points): 19 s on 16 vCPUs (AMD EPYC).", "Together these used 70 vCPU-minutes."]}}